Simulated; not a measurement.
{"formula": "MgGa2Se2S2", "space_group": "R-3m", "property": "point defect", "of": {"defect": "S vacancy"}, "method": {"name": "r²SCAN+rVV10 supercell at one k-point, searched from several starting structures in PBEsol, corrected for its size, and set against HSE06's band edges", "program": "VASP 6.6.1, with our DFT code for the band edges and the permittivity, and pydefect 0.10.1 for the correction", "known_error": "Seven anion vacancies' levels were 0.6 eV from measured ones on average; formation energies were 0.5 eV off for Schottky and Frenkel pairs, nearly all in halides, and a like calculation of neutral oxygen vacancies was 0.8 eV off."}, "notes": ["Charges from +2 to 0 were calculated, in a supercell of 49 atoms whose images lie 10.1 Å apart. There, at one mean-value k-point, away from Γ, VASP relaxed eight defect structures with PBEsol, and then, with r²SCAN+rVV10, the best at each charge that the defect held. A relaxation stops, often at its first step in the second functional, once it is predicted to gain under 4 meV more in the first or 8 meV in the second, and that gain is counted. One that runs out of steps may have up to 50 meV left. The size correction (after Kumagai and Oba) uses a static permittivity of 6.6 to 10.4 by axis.", "The remaining notes are on the crystal's structure and ground state.", "The gap in r²SCAN+rVV10 is typically 20 to 30% too narrow, by our tests."], "caution": "Some of these results are doubtful; see the notes after them.", "structure": {"cell": {"a": 3.806, "c": 37.604}, "sites": [["Mg", "3a", 0, 0, 0], ["Ga", "6c", 0, 0, 0.2401], ["Se", "6c", 0, 0, 0.1227], ["S", "6c", 0, 0, 0.2982]], "relaxed_in": "r²SCAN+rVV10", "starting_structure": "a calculated one, made by putting other elements into a structure from the Materials Project or the Crystallography Open Database and relaxing it with the learned potential PET-OMat"}, "values": {"host_band_gap_eV": 2.38, "stable_charges": [2, 1, 0], "further_charges_may_be_stable": true, "transition_levels": [{"charges": "+2/+1", "above_valence_band_eV": 0.81, "below_conduction_band_eV": 1.57}, {"charges": "+1/0", "above_valence_band_eV": 0.85, "below_conduction_band_eV": 1.53}], "formation_energy_with_fermi_level_at_valence_band_top_eV": {"+2": -0.68, "+1": 0.13, "0": 0.98}, "formation_energy_with_fermi_level_in_mid_gap_eV": 0.98, "growth_for_these_energies": {"favours_the_defect": "most", "chemical_potentials_from_elements_at_0_K_eV": {"S": -1.18}, "in_equilibrium_with": ["solid GaSe from the Materials Project", "solid MgS from the Materials Project"]}, "opposite_growth": {"chemical_potentials_from_elements_at_0_K_eV": {"S": -0.17}, "in_equilibrium_with": ["elemental Se", "solid MgGa₂S₄ from the Materials Project"], "adds_to_formation_energy_eV": 1.0}, "unpaired_electrons": {"+2": 0, "+1": 1, "0": 0}, "capture_of_a_carrier": {"charge_before": 1, "captures": "electron", "zero_phonon_line_eV": 1.53, "relaxation_energy_eV": 0.92, "mean_phonon_energy_meV": 22, "huang_rhys_factor": 42.5, "classical_barrier_to_nonradiative_capture_eV": 0.1, "emission_peak_if_radiative_eV": 0.61, "emission_width_at_300_K_eV": 0.53}}, "ground_state": {"method": "r²SCAN+rVV10", "program": "our DFT code", "energy_above_hull_meV_per_atom": 0, "magnetic_order": "none"}, "notes_on_the_results": {"notes": ["Aligned by the mean electrostatic potential, HSE06's valence-band top lies 0.36 eV below r²SCAN+rVV10's, and its conduction-band bottom 0.21 eV above r²SCAN+rVV10's, whose gap is 1.81 eV with the supercell's settings. Unless it is said below, a deep level stays put while those edges move, so its depth changes by that edge's shift.", "At a charge of +2, one Ga atom nearby moves 1.4 Å away from the site, and then has 3 Se at 2.37 Å. At a charge of +1, with one unpaired electron and 49% of the atoms' spin on one Ga, its nearest Ga (at first 2.18 Å away) moves about 0.1 Å inwards, and its 3 nearest Mg (at first 2.56 Å away) move about 0.3 Å outwards. At a charge of 0, its nearest Ga (at first 2.18 Å away) moves about 0.8 Å inwards, and its 3 nearest Mg (at first 2.56 Å away) move about 0.2 Å outwards.", "At a charge of +1 the defect can capture an electron from the conduction-band bottom, which frees 1.53 eV. The atoms then move, by 6.2 amu^½ Å in mass-weighted distance, and give 0.92 eV to phonons, so the emission peaks at 0.61 eV. Of that relaxation, 0.14 eV is the correction for the cell's size, mostly for the ions' polarisation beyond it. The motion and its forces are only those within the cell. By the forces that set off that motion, the phonons' mean energy is 22 meV, and so the Huang–Rhys factor is 43. That makes the band 0.33 eV wide at half its height in the cold, and 0.53 eV at 300 K. The two states' parabolas cross 0.10 eV up, which is the classical barrier to capture without light. Any error in HSE06's gap passes into these energies. Stiff modes rule the phonons' mean energy, so the Huang–Rhys factor is a lower bound. In our tests in GaN, this method's emission peaks were 0.15 to 0.9 eV too low.", "No run was made at a negative charge, since the search stops where PBEsol shows no level of the defect's own for more electrons, so such a state isn't ruled out.", "With the Fermi level less than 0.34 eV above the valence-band top its energy is below zero, so it would form until it had pushed the Fermi level back.", "The charge +1 is stable by only 0.02 eV, which is within this method's error, so it may not be stable at all. Only the nearest neighbours are listed, so longer bonds may be left out."]}, "run_times": {"this_property": ["Our DFT code, r²SCAN single point, 2 runs (7 atoms): 6 s (100 k-points) and 8 s (256 k-points) on 4 vCPUs (AMD EPYC).", "Our DFT code, r²SCAN single point with band energies, 2 runs (7 atoms, 100 k-points): 6 s (bands at 3 k-points) and 10 s (bands at 59 k-points) on 4 vCPUs (AMD EPYC).", "Our DFT code, HSE06 single point with band energies (7 atoms, 100 k-points, bands at 2 k-points): 6.7 min on 16 vCPUs (AMD EPYC).", "Our DFT code, r²SCAN single point with band energies (7 atoms, 128 k-points, bands at 4 k-points): 10 s on 4 vCPUs (Intel Xeon).", "Our DFT code, r²SCAN DFPT Γ-point phonons, permittivity and Born charges with their ground state (7 atoms, 98 k-points, further k-points of its own for the field's response): 14 s on 16 vCPUs (AMD EPYC).", "pydefect, finite-size charge corrections, 7 runs: 2 to 3 s each on 4 vCPUs, summing to 18 s.", "Its runs, timed or not, include those on the perfect crystal, and any on an element, but not those behind its hull of competing phases."]}}